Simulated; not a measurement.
{"film": "amorphous InGaZnO₄", "defect": "one added H", "method": "Plane-wave PAW DFT in VASP 6.6.1, with the potentials In_d, Ga_d_GW, Zn, O and H, at 450 eV, in a periodic amorphous cell of about 72 metal atoms, made self-consistent at the one k-point (¼, ¼, ¼). Each run begins with a rough one in PBEsol, which in a charged cell gives a BRMIX warning, as it starts from neutral atoms. Every run is a single point at a structure that r²SCAN relaxed in our DFT code, in a cell that a learned potential had quenched. A defect's structure is a minimum from a search about one site. It needn't be the lowest there, nor its charge the stable one. The cell has one defect for about 100 O, and a uniform background cancels any charge. Its O are matched to the perfect film's by the least movement, which also names any vacant site, and a distance from the defect is from the nearest of that site and its H. r²SCAN and LAK are meta-GGAs, and HSE06 is a screened hybrid. A shift is a core electron's binding energy, as XPS sees it, less its element's mean in the perfect cell. An initial-state shift has no hole, and is that of the depth of r²SCAN's 1s level, for the metals too. A shift with the hole comes from the cost in total energy of taking an electron from one atom's O 1s, In 3d, Ga 2p or Zn 2p shell and out of the cell, while the valence electrons relax, without spin, and the atoms and the other core electrons are held. That cost less the 1s level's depth is set against its mean over eight O, or two atoms of that metal, drawn at random from the perfect cell, and the difference is added to the initial-state shift. A defect's cell is aligned with the perfect one on the levels of the half of the atoms that lie furthest from the defect. The atoms described are any hydroxyl's O, the nearest metal to any H on metal and, where electrons are trapped, the nearby metal or pair of metals whose spheres gain most s electrons in r²SCAN. Beside an H, those must also match the metals that hold the electrons in our DFT code. If that leaves no O or no metal, the most changed one is added, which is that within 4 Å whose 1s level the defect moves most, up or down. In, Ga and Zn count as bonded to O within 2.65, 2.35 and 2.5 Å, and to H within 2.45, 2.2 and 2.25, and H to O within 1.3.", "film's_making": "The film is modelled by 8 cubic, periodic and stoichiometric cells of 168 atoms, with no surface and no hydrogen of their own. A learned potential cooled each from a melt, at 10 K/ps from 1,900 to 700 K, at no pressure. r²SCAN relaxed the cells to zero pressure, though a cube keeps a shear stress of about 1 GPa, and aged them: it put a vacancy (neutral, and +2) or a proton at each O, or a hydride beside each metal atom, relaxed, undid that and relaxed again, and kept any form that was over 0.04 eV lower with no O–O or metal–metal bond. A wider search can still find lower ones. A sputtered or ALD film isn't made so, and its structure may differ.", "known_errors": "An initial-state shift can have the wrong sign beside a defect: in our first 450 or so defects, r²SCAN's hole added 0.4 to 1.0 eV at a hydroxyl, and took 0.3 to 1.0 eV from a metal with trapped electrons, 0.2 ± 0.1 from a hydride's metal and 0.1 ± 0.2 from an O beside a vacancy. Beside a charged defect that was alone, with no free carriers, the shifts would be roughly 0.2 eV higher for each positive charge and lower for each negative one, which can be 100% of them, and that isn't added. The few drawn atoms leave the zero of the shifts with a hole unsure by about 0.04 eV, or 8% of a shift of 0.5 eV. In five defects' cells, a cutoff of 600 eV or four k-points moved r²SCAN's shifts by at most 0.01 eV, or 2% of their mean size. Between gases, such shifts were within about 5% of those of PySCF with all electrons, though each metal had only two or three gases. No larger cell was tried, and no second code has repeated a film.", "lab_check": "Against hydroxyls' measured O 1s shifts in eight crystalline hydroxides and oxyhydroxides, r²SCAN's were 14% (0.16 eV) off on average, mostly too small, which passes our bar of 25%. LAK's and HSE06's were 12% off. In amorphous InGaZnO₄, ZnGa₂O₄ and ZnAl₂O₄, seven separations of O 1s from a metal's line, less the same in that metal's own oxide, were 92% (0.23 eV) off in r²SCAN, which misses that bar, though the sources themselves scatter by 0.1 to 0.3 eV. The shifts of metal–metal bonds in GaSe and InSe had the right sign and were 33% too small, but are too few for a test. No shift at a vacancy or a hydride was checked.", "series": "XPS shifts: added H atoms in amorphous InGaZnO₄", "cell": {"name": "cell 5, site 96", "atoms_with_no_defect": "In24 Ga24 Zn24 O96", "side_Å": 12.84, "film's_density_g/cm³": 5.84}, "charge": "−1", "hydrogen_is": "H on metal", "atoms_within_4_Å_of_the_defect_or_described_below,_by_their_numbers_in_this_cell,_xyz_in_Å": "H 168: 0.00 0.00 0.00; Zn 51: 0.24 0.99 -1.47; In 14: -1.11 -0.95 1.32; O 96: -1.11 2.31 -0.59; O 107: -2.10 -1.65 -0.45; O 103: 0.71 -1.58 2.10; O 112: 1.33 1.41 2.00; O 129: 1.65 -0.01 -2.28; Ga 42: 2.07 -0.28 1.91; O 165: -2.31 0.72 1.58; O 105: -1.23 0.56 -2.73; Ga 27: -2.70 1.61 0.03; In 18: 0.55 3.01 0.84; O 93: 3.11 -0.61 0.46; Ga 45: -2.42 -0.64 -2.02; In 15: 1.57 -2.07 -2.20; O 145: 1.16 3.01 -1.16; O 73: -0.40 -2.67 -2.47; O 100: 2.01 -3.15 -0.49; Zn 55: 1.20 -3.44 1.25; O 75: -3.65 0.62 -1.23; In 2: 3.58 0.25 -1.54; Zn 59: -1.40 -3.57 -1.13", "about_this_form": ["This form came from a search for H on metal, which usually isn't the lowest at this charge: in r²SCAN a hydroxyl beside a metal–metal bond is often lower."], "atoms": [{"line": "O 1s of atom 107", "is": "the most changed O within 4 Å", "neighbours_(and_how_many_O_each_metal_has)": "Ga at 1.89 Å (4 O), Zn at 1.96 Å (5 O), In at 2.14 Å (4 O), Zn at 2.16 Å (5 O)", "from_the_defect_Å": 2.71, "in_the_perfect_film": "Ga at 1.87 Å (4 O), Zn at 1.94 Å (5 O), Zn at 2.07 Å (4 O)", "moved_from_there_Å": 0.14, "initial-state_shift_in_r²SCAN_eV": 0.12, "of_which_the_change_from_the_perfect_film_eV": 0.7, "shift_with_the_hole_eV": {"r²SCAN": 0.04, "LAK": 0.01, "HSE06": 0.03}}, {"line": "Zn 2p of atom 51", "is": "the nearest metal to an H on metal", "neighbours": "O at 1.91, 1.98, 2.08 and 2.24 Å; H at 1.79 Å; nearest metal In at 3.08 Å", "from_the_defect_Å": 1.79, "in_the_perfect_film": "O at 1.87, 1.99, 2.06, 2.08 and 2.26 Å; nearest metal Ga at 2.90 Å", "moved_from_there_Å": 0.63, "initial-state_shift_in_r²SCAN_eV": 0.12, "of_which_the_change_from_the_perfect_film_eV": 0.4, "shift_with_the_hole_eV": {"r²SCAN": -0.27, "LAK": -0.31, "HSE06": -0.27}}], "other_atoms_within_4_Å": {"columns": "the atom (and its neighbours), its distance from the defect in Å, its initial-state shift in r²SCAN, and the change in that from the perfect film, in eV", "rows": ["In 14 (4 O and 1 H, was 5 O) 1.97 0.29 -0.05", "O 96 (InGa2Zn) 2.63 0.28 -0.08", "O 103 (InGaZn2) 2.72 0.27 0.15", "O 112 (In3Ga, was In2Ga) 2.78 0.16 0.32", "O 129 (In2Zn) 2.82 -0.39 0.25", "Ga 42 (4 O) 2.83 -0.01 0.18", "O 165 (InGaZn) 2.89 0.02 0.17", "O 105 (Ga2Zn) 3.04 -0.28 0.15", "Ga 27 (4 O) 3.15 -0.04 0.14", "In 18 (6 O) 3.17 0.14 0.12", "O 93 (InGa2) 3.21 -0.39 0.16", "Ga 45 (4 O) 3.22 -0.12 0.30", "In 15 (5 O) 3.40 -0.28 0.13", "O 145 (In2Zn) 3.42 -0.15 0.07", "O 73 (InZn2) 3.66 -0.59 0.06", "O 100 (InGaZn) 3.77 -0.56 0.05", "Zn 55 (5 O) 3.85 0.01 0.17", "O 75 (Ga2Zn) 3.90 0.13 0.28", "In 2 (5 O) 3.91 -0.36 0.04", "Zn 59 (5 O, was 4 O) 4.00 -0.27 0.25"]}, "initial-state_shifts_in_r²SCAN_of_the_cell's_96_O": {"mean_change_from_the_perfect_film_of_the_12_within_4_Å_eV": 0.19, "greatest_eV": {"here": 0.74, "at_the_same_sites_in_the_perfect_film": 0.68}, "number_over_+0.8_eV": {"here": 0, "at_the_same_sites_in_the_perfect_film": 0}}, "rough_addition_to_the_shifts_beside_the_defect_if_it_were_alone,_with_no_background_or_free_carriers,_as_a_point_charge_in_the_film's_calculated_static_permittivity_eV": -0.2, "mean_seconds_for_one_hole_on_16_vCPUs,_with_the_last_two_starting_from_r²SCAN's_orbitals": {"the start in PBEsol": 274, "r²SCAN": 546, "LAK": 610, "HSE06": 2726}, "run_times": ["r²SCAN ground state, with core levels and field gradients, in VASP, 2 runs (168 to 169 atoms): 502 to 585 s each on 16 vCPUs (AMD EPYC, Intel Xeon).", "single points with a core hole in r²SCAN, then LAK, then HSE06, in VASP, 2 runs (169 atoms): 3,719 to 4,597 s each on 16 vCPUs (AMD EPYC).", "LAK ground state, with core levels and field gradients, in VASP (169 atoms): 1,011 s on 16 vCPUs (Intel Xeon).", "HSE06 ground state, with core levels and field gradients, in VASP (169 atoms): 2,894 s on 16 vCPUs (AMD EPYC)."]}